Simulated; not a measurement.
{"step": "HfCp(NH)Cl* + H* → HfCp(NH)* + HCl*", "abbreviations": {"Cp": "cyclopentadienyl, C5H5"}, "face": "HfN(100)", "about": "Part of a network of reactions for the thermal atomic layer deposition of HfN on itself. The slab was cut from the crystal at rev-vdW-DF2's lattice (a = 4.529 Å), and is 6.9 Å thick, with its lowest 50% of atoms held and Hf and N outermost. In rev-vdW-DF2 it had the lowest surface energy of 6 endings with the film's own formula, of 6 low-index faces that aren't polar, each in its smallest cell. In rev-vdW-DF2's tests of this slab with Cl, CO and an adatom, a finer k-mesh than the energies' moved an energy of adsorption by up to 0.02 eV (1.1%), a wider cell (where the site was the same) by 0.01 eV (0.6%), and more held layers by 0.07 eV (3.0%), where the percentages are of those energies' mean size. Its low work function can bring the program's warning of density in the vacuum, but 7.5 Å more vacuum moved the energies of NH₃, NH₂ and Br by at most 0.001 eV (0.1% of their binding). Vibrations are taken on a rigid slab, so by the reduced mass the stretch of a bond to one of its N, other than H's, can be a quarter or more too low.", "method": "Plane-wave PAW DFT in our DFT code. rev-vdW-DF2 made the structures and vibrations, from starts that learned potentials proposed, and r²SCAN+rVV10, optB88-vdW and RPBE are single points on those structures. optB88-vdW is close kin to rev-vdW-DF2, so their agreement shows little, and RPBE has no dispersion, so it binds large fragments too weakly. A star marks what is adsorbed. Each fragment is alone in its cell on a clean face, where a film that grows is crowded and rough. Energies are electronic, with no zero-point energy unless they say so. The slab is Hf40N40, with its lowest 40 atoms held, in a cell of 1.03 nm² by 25 Å, with a dipole correction. Its k-mesh is 2×2 shifted for structures and 3×3 for energies, which are extrapolated from a Gaussian smearing of 0.2 eV. Each energy had a search for lower electronic states. rev-vdW-DF2's also tested for a magnet, and the other methods have spin only where it found one. Reactants and products are each at their lowest found, and apart, from runs that aren't among those timed here.", "search": "The learned potential PET-MAD began 36 scans and 80 guesses with the bonds half made, and refined the lowest.", "known_errors": ["Against 9 binding energies of H, O and small molecules on Ru, Rh and Ir, derived from measurements, the mean absolute error was 0.33 eV (29% of the mean size) in rev-vdW-DF2, 0.49 (43%) in r²SCAN+rVV10, 0.33 (29%) in optB88-vdW and 0.29 (25%) in RPBE. In rev-vdW-DF2, all of them were too strong. RPBE's error is mostly that of NH₃ and two alkanes, which it binds too weakly or not at all. In rev-vdW-DF2, 7 differences between them of over 0.2 eV (0.61 on average) were 25% off, and 100% had the right sign. So rev-vdW-DF2 missed our pass mark (0.2 eV and 25%, with differences under 50% off and 85% right in sign). Trends between faces are barely tested. No measured case had a halogen, a precursor or a large ligand, or was on Mo or a compound.", "In all 26 whole reactions that were checked against tabulated enthalpies (of metal halides, carbonyls and RuO₄), all four methods put the way from the gaseous precursor to the film too far uphill, by a mean 1.6 to 1.9 eV a molecule (47% to 57% of the mean size). Their spread doesn't show this error, and how it's shared among the steps is unknown.", "A random 162 steps were searched again on PET-MAD alone, about three times as hard and from another seed. In rev-vdW-DF2 its top was over 0.1 eV lower (about 14% of a typical barrier) in 24, and that much higher in 11. Only 10 of the lower ones were converged saddles that lead to the products, and those were at most 0.5 eV lower.", "As a test of the program alone, VASP made r²SCAN+rVV10 single points on the same structures for 1099 steps of smaller fragments without spin. Its barriers differed from our DFT code's by a mean 0.004 eV (0.6% of their mean size), and by at most 0.03."], "outcome": "Its barrier is unknown, which doesn't show that the step is slow. The search with the potential found no path from these reactants to these products.", "notes": ["HCl* has no energy, as it relaxed to Cl* + H*."], "run_times": ["a search for a fragment's poses with the learned potential PET-MAD (94 atoms): 802 s on 16 vCPUs (Intel Xeon).", "a search for a step's saddles with the learned potential PET-MAD (95 atoms): 885 s on 16 vCPUs (Intel Xeon)."]}